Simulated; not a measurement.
{"formula": "ScHf4N4", "space_group": "I4/m", "property": "electric field gradients and quadrupole couplings", "method": {"name": "r²SCAN", "program": "dft", "known_error": "In our tests on 74 crystals, 83 quadrupole couplings of various elements lay typically 10% from the measured ones, and within 25% four times in five, though small ones can be far off."}, "notes": ["The gradients are for atoms at rest. Vzz is the tensor's principal value of largest size. A coupling is the size of eQVzz/h, for the isotope's tabulated quadrupole moment Q (Stone, IAEA, INDC(NDS)-0833, 2021).", "Spin–orbit coupling is left out, which can move the gradients at and beside Hf. In our tests it moved some heavy elements' by next to nothing, and Bi's in Bi₂Se₃ by over half."], "caution": "Some of these results are doubtful; see the notes after them.", "values": {"sites": {"Sc": {"Vzz_1e21_V_per_m2": 2.86, "asymmetry": 0.0, "Vzz_axis": "along c", "isotope": "45Sc", "quadrupole_coupling_size_MHz": 15.2, "highest_NQR_line_MHz": 3.26}, "Hf": {"Vzz_1e21_V_per_m2": 4.43, "asymmetry": 0.3, "isotope": "177Hf", "quadrupole_coupling_size_MHz": 361, "highest_NQR_line_MHz": 76.7}, "N": {"Vzz_1e21_V_per_m2": 0.41, "asymmetry": 0.85, "isotope": "14N", "quadrupole_coupling_size_MHz": 0.204, "highest_NQR_line_MHz": 0.196}}}, "structure": {"cell": {"a": 7.184, "c": 4.498}, "sites": [["Sc", "2a", 0, 0, 0], ["Hf", "8h", 0.1897, 0.3897, 0], ["N", "8h", 0.0994, 0.6976, 0]], "relaxed_in": "r²SCAN", "starting_structure": "a calculated one from the Alexandria database"}, "ground_state": {"method": "r²SCAN", "program": "dft", "energy_above_hull_meV_per_atom": 77, "magnetic_order": "none"}, "notes_on_the_results": {"notes": ["At Hf and N, a coarser mesh of k-points may change the gradient by up to a quarter, or by 0.04 × 10²¹ V/m² where it is small.", "Where the asymmetry is near 1, Vzz's sign and axis say little."]}, "run_times": {"this_property": ["r²SCAN single point with electric field gradients, 2 runs (9 atoms): 15 s (2,048 k-points) and 41 s (4,000 k-points) on 16 vCPUs."]}}